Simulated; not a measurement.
{"formula": "LaThN2I", "space_group": "P2_1/m", "property": "Bader charges", "method": {"name": "r²SCAN+rVV10, with Bader's analysis of the density", "program": "our DFT code", "known_error": "In our tests on over 100 crystals, our DFT code's and VASP's mean charges of an element differed by 0.01 e in the median, and by about 0.3 e at most, in perchlorates, where our DFT code's match a calculation with all the electrons."}, "notes": ["A Bader charge is not an oxidation state: in a salt it's usually smaller, and in an alloy it also counts how the atoms share the space.", "Our own script averages the atoms' charges, and gives any maximum of the density on a bond between two like atoms of a non-metal or metalloid to those atoms.", "The values leave out spin–orbit coupling.", "The remaining notes are on the crystal's structure and ground state.", "The gap in r²SCAN+rVV10 is typically 20 to 30% too narrow, by our tests."], "caution": "The crystal's structure or ground state is in some doubt; see the notes after the results.", "values": {"mean_charges_e": {"La": 1.86, "Th": 2.34, "N": -1.71, "I": -0.77}, "mean_basin_volumes_Å3": {"La": 22.4, "Th": 22.5, "N": 16.7, "I": 49.4}}, "structure": {"cell": {"a": 7.46, "b": 4.282, "c": 8.322, "beta": 105.96}, "sites": [["La", "2e", 0.1529, 0.25, 0.4177], ["Th", "2e", 0.1426, 0.25, 0.9066], ["N", "2e", 0.9845, 0.25, 0.112], ["N", "2e", 0.9955, 0.25, 0.633], ["I", "2e", 0.5429, 0.25, 0.2542]], "relaxed_in": "r²SCAN+rVV10", "starting_structure": "a calculated one from the Alexandria database"}, "ground_state": {"method": "r²SCAN+rVV10", "program": "our DFT code", "energy_above_hull_meV_per_atom": 10, "magnetic_order": "none"}, "notes_on_the_results": {"notes": ["The remaining notes are on the crystal's structure and ground state.", "The crystal lies 10 meV per atom above another structure of this formula, one from our own calculations in space group I4mm."]}, "run_times": {"this_property": ["Our DFT code, r²SCAN+rVV10 single point with Bader charges (10 atoms, 160 k-points): 8 s on 16 vCPUs (Intel Xeon)."]}}